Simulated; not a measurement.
{"formula": "Li4NiPdO6", "space_group": "C2", "property": "effective masses", "method": {"name": "r²SCAN+U without spin–orbit coupling or phonons, as the bare bands' conductivity masses, averaged over each edge's carriers at 300 K", "program": "The DFT code and BoltzTraP2 26.3.1"}, "notes": ["A carrier's mass is the harmonic mean over directions.", "The distance to the next band is the least at one k-point, among the states within 0.1 eV of the edge.", "Coordinates of k are in the reciprocal axes of the conventional cell.", "The remaining notes are on the crystal's structure and ground state.", "In a compound of low-spin Fe, Co or Ni without moments, the gap in r²SCAN+U can be too wide as well as too narrow."], "caution": "Some of these results are doubtful; see the notes after them.", "structure": {"cell": {"a": 4.979, "b": 8.624, "c": 5, "beta": 109.42}, "sites": [["Li", "2a", 0, 0, 0], ["Li", "2a", 0, 0.3283, 0], ["Li", "2a", 0, 0.6749, 0], ["Li", "2b", 0, 0.1664, 0.5], ["Ni", "2b", 0, 0.8334, 0.5], ["Pd", "2b", 0, 0.5001, 0.5], ["O", "4c", 0.2248, 0.6754, 0.73], ["O", "4c", 0.2362, 0.8381, 0.2745], ["O", "4c", 0.2386, 0.9861, 0.7286]], "relaxed_in": "r²SCAN+U (U = 2.4 eV on Ni)", "starting_structure": "a calculated one from the Open Quantum Materials Database"}, "values": {"electron_mass_mₑ": 1.8, "electron_masses_by_direction_mₑ": {"at 9° from [101]": 0.99, "along b": 2.1, "at 9° from [10−1]": 7.5}, "electron_density_of_states_mass_mₑ": 3.0, "effective_density_of_conduction_states_at_300_K_per_cm3": 1.3e+20, "conduction_bottom_at": "near k = (0.13, 1, 0.4)", "distance_to_the_next_conduction_band_eV": 0.19, "hole_mass_mₑ": 3.9, "hole_masses_by_direction_mₑ": {"normal to the ab plane": 3.1, "along b": 3.2, "along a": 7.2}, "hole_density_of_states_mass_mₑ": 3.9, "effective_density_of_valence_states_at_300_K_per_cm3": 1.9e+20, "valence_top_at": "zone-boundary point k = (0, 1, 0)", "distance_to_the_next_valence_band_eV": 0.25}, "ground_state": {"method": "r²SCAN+U", "program": "dft", "energy_above_hull_meV_per_atom": 4, "magnetic_order": "none"}, "notes_on_the_results": {"notes": ["The gap of these bands, 1.40 eV, is well under HSE06's with spin–orbit coupling, 2.71, but HSE06 can overstate the gaps of such compounds, so either may be the nearer."], "on_the_method": {"known_error": "We have no test on bands as narrow as its holes', whose masses depend strongly on the functional and the U, and whose real carriers often hop as small polarons."}}, "run_times": {"this_property": ["r²SCAN+U single point with band energies, 5 runs (12 atoms, 448 k-points): from 19 s (bands at 159 k-points) to 32 s (bands at 256 k-points) on 16 vCPUs (Intel Xeon), summing to 1.9 min.", "r²SCAN+U single point with band energies (12 atoms, 448 k-points, bands at 1 k-point): 40 s on 4 vCPUs (Intel Xeon).", "BoltzTraP2, band interpolation and Boltzmann transport (12 atoms, 4 bands, 661 irreducible k-points): 12 s on 4 vCPUs (AMD EPYC).", "Together these used 33 vCPU-minutes."]}}